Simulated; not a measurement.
{"material": "amorphous La₄₁Ti₃₂Hf₂₇ oxide", "nominal_atomic_percent": {"Hf": 9.66, "La": 14.67, "O": 64.22, "Ti": 11.45}, "how_its_cells_were_made": "The learned potential PET-MAD-S 1.6 cooled 6 melts of about 100 atoms (starting temperature 4000 to 4400 K) at 89 to 98 K/ps, with its pressure corrected to DFT's, to 45% of their starting temperature, and then to 300 K in a few ps. VASP, in r²SCAN+rVV10 without spin, then relaxed each glass's atoms and volume at 0 K. Springs kept the hot anions from pairing. So fast a quench leaves more disorder than a real glass has, and the composition may really crystallise or unmix.", "cell": "Number 5 of 6. One cell's values scatter about the glass's.", "atoms_in_the_cell": {"Hf": 9, "La": 14, "O": 63, "Ti": 12}, "structure": {"method": "A learned potential's quench, last relaxed in r²SCAN+rVV10 by our DFT code.", "cubic_cell_side_angstrom": 11.088, "positions_angstrom": {"Hf": [[0.57, 4.07, 5.89], [1.83, 10.12, 7.12], [4.53, 8.26, 2.93], [3.89, 7.66, 6.24], [5.35, 7.3, 0.19], [0.95, 8.73, 4.33], [3.15, 4.96, 0.66], [8.22, 4.95, 10.56], [5.14, 2.43, 10.84]], "La": [[1.31, 6.81, 8.54], [5.61, 10.76, 5.38], [5.37, 5.4, 8.48], [4.42, 9.97, 9.09], [7.01, 1.74, 8.23], [6.6, 6.06, 4.91], [2.96, 2.6, 7.87], [6.68, 10.38, 0.73], [10.78, 4.77, 2.13], [1.8, 8.97, 0.81], [0.4, 1.05, 3.46], [8.77, 8.84, 3.0], [10.42, 11.02, 9.88], [7.73, 8.46, 7.91]], "O": [[7.62, 10.89, 3.7], [0.81, 2.07, 9.85], [5.08, 3.07, 8.93], [4.19, 6.54, 1.79], [3.34, 6.32, 7.56], [1.28, 4.28, 8.32], [2.64, 0.77, 3.31], [1.15, 5.01, 0.0], [3.71, 6.27, 10.33], [7.7, 4.37, 8.46], [5.76, 7.22, 6.99], [4.08, 9.0, 0.41], [4.68, 1.81, 6.36], [0.25, 6.71, 3.96], [6.44, 1.73, 1.51], [9.3, 6.2, 0.72], [5.14, 1.87, 3.72], [10.1, 5.01, 9.22], [10.91, 5.86, 6.61], [0.93, 2.15, 6.46], [7.31, 3.26, 4.06], [5.89, 4.34, 6.37], [9.98, 8.56, 5.29], [9.17, 1.88, 2.57], [3.1, 3.2, 10.58], [8.84, 9.06, 0.72], [1.07, 2.56, 1.57], [1.25, 10.51, 5.18], [4.81, 3.84, 1.27], [9.3, 1.44, 8.36], [9.71, 1.01, 5.18], [0.24, 7.75, 10.69], [6.21, 8.59, 9.93], [1.16, 0.02, 0.42], [9.77, 3.44, 0.13], [3.89, 9.63, 6.67], [7.65, 4.14, 1.62], [9.5, 9.06, 9.18], [6.33, 5.67, 10.68], [2.07, 9.01, 8.86], [7.21, 2.97, 10.51], [5.57, 8.39, 4.64], [11.04, 3.62, 4.13], [2.54, 8.65, 3.08], [2.81, 0.43, 8.23], [1.77, 8.14, 6.24], [8.55, 0.66, 0.06], [2.22, 4.91, 2.51], [8.42, 6.31, 6.48], [4.93, 10.3, 2.78], [3.78, 6.69, 4.47], [5.07, 4.38, 3.85], [6.5, 10.45, 7.55], [10.99, 9.65, 2.85], [3.75, 1.12, 0.74], [8.38, 6.77, 9.45], [7.12, 1.59, 5.78], [2.56, 4.26, 5.41], [6.32, 8.14, 1.82], [8.62, 6.62, 3.87], [0.02, 10.93, 7.58], [5.72, 0.61, 10.07], [9.77, 3.47, 6.73]], "Ti": [[8.22, 1.46, 4.17], [10.37, 1.38, 6.89], [4.16, 0.85, 2.56], [8.41, 2.29, 0.81], [9.49, 7.76, 10.66], [1.91, 1.72, 0.29], [0.35, 3.89, 9.88], [9.92, 6.79, 5.19], [5.71, 2.88, 5.31], [3.32, 5.0, 3.95], [6.25, 3.39, 2.46], [9.15, 4.95, 7.6]]}}, "density": {"method": "The volume that VASP's r²SCAN+rVV10 gave after the learned potential's quench.", "known_error": "It was 4% from the measured density (root mean square) in 45 oxide glasses and dense films.", "g_per_cm3": 6.25}, "thermal_conductivity": {"method": "Calculated by the harmonic theory of Allen and Feldman, in r²SCAN+rVV10 without spin, by our plane-wave PAW DFT code. That relaxed the cell's atoms again at its volume, to 0.003 eV/Å, and found its force constants by perturbation theory, at 500 eV and Γ. They were interpolated to 4×4×4 wavevectors, with the long-ranged forces of the Born charges. A mode's diffusivity sums its couplings to the others by the heat flux, and we gave that sum's delta function a Gaussian's standard deviation of 1.1 meV, which is four spacings of the lower half of the modes. The modes have Bose–Einstein statistics, and the structure is frozen at every temperature. Anharmonicity, the long free paths of sound waves, any electrons' heat and a film's interfaces are left out.", "known_error": "It usually reads low, and it failed its check on films. For about 55 bulk oxide glasses at room temperature, it gave a median 0.8 of the measured value, and 0.65 to 1.1 for eight in ten. About a quarter of those were measured as diffusivities, which we multiplied by our own heat capacities. For 19 oxide and nitride films the median was 0.8 too, but that range was 0.5 to 1.6, and it predicted the changes between one laboratory's films no better than assuming none. In–Zn and In–Ga–Zn oxides read 0.45 to 0.75, and no oxide of Hf or Zr could be checked. Other temperatures are nearly unchecked, and the cold values can be much lower still, as Si₃N₄'s was at 100 K.", "cautions": ["Some of these results are doubtful; see the notes after them."], "at_300_k_w_per_m_k": 0.764, "along_x_y_and_z_at_300_k_w_per_m_k": [0.747, 0.755, 0.791], "by_temperature_w_per_m_k": {"100 K": 0.385, "150 K": 0.525, "200 K": 0.631, "250 K": 0.709, "300 K": 0.764, "400 K": 0.834, "500 K": 0.873, "600 K": 0.896}, "notes_on_the_results": {"cautions": ["In this cell, some interpolated modes away from Γ are imaginary, and are left out."]}}, "dielectric_response": {"method": "Perturbation theory in r²SCAN+rVV10 by our DFT code, on a shifted 2×2×2 mesh, with the ions' part from the harmonic modes at Γ. One soft mode can dominate that part in a cell.", "known_error": "These weren't themselves checked against measurements. In 356 oxide cells both constants were a median 2% above those of a method in VASP, whose static constant erred by about 25% against measured oxides. That one was 1.6 to 1.8 times too high for five of nine films with much La or Zr, and only 0.4 to 0.6 of the four highest measured constants, those of Nb₂O₅, SrTa₂O₆, LaLuO₃ and a bismuth borate.", "electronic_dielectric_constant": 4.42, "static_dielectric_constant": 25.1, "mean_born_charges_e": {"Hf": 4.85, "La": 4.33, "O": -2.51, "Ti": 4.46}}, "run_times": ["r²SCAN+rVV10 relaxation, perturbation theory with a field and Allen–Feldman sums in our DFT code (98 atoms): 691 s on 16 vCPUs (AMD EPYC)."]}